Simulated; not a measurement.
{"formula": "TiTaFe4", "space_group": "P-3m1", "property": "relaxed structure and formation energy", "method": {"name": "r²SCAN", "program": "dft", "known_error": "On magnetic metals in our tests, it missed measured formation enthalpies by 0.08 eV per atom and volumes by 2% on average. Its competing phases and elements may have used any of our builds. Put on one zero, their energies agreed within 0.13 meV per atom in nine of ten, but about one magnetic run in fifty ended in another state."}, "notes": ["A learned potential took the relaxation's first steps, and DFT finished it. No distortion of lower symmetry was looked for, except any that an order of spins or orbitals brings, so the crystal may be unstable against one.", "The values with spin–orbit coupling rest on a further run, with no atom moved and the spins started along c. All the others leave it out.", "The hull is built from a list of measured and predicted phases of these elements, in the same method. Most of those were relaxed by a learned potential and then loosely by DFT, which in a few left the potential's cell as it was.", "In our tests the cohesive energies of 22 transition metals missed by 0.4 eV per atom on average, and a compound carries its elements' errors in proportion.", "The states at the Fermi level are averaged over about 0.1 eV.", "A label such as Fe1 counts that element's sites, in the structure's order.", "The formation energy is relative to ω-Ti (lower in r²SCAN than its usual form), bcc Ta and ferromagnetic bcc Fe.", "The relaxed crystal is itself among the listed phases, one from the Materials Project.", "r²SCAN puts the magnetic metals Cr, Fe and Co too low in energy beside many of their compounds, so one that has been made can seem unstable, most of all where that element is among its competing phases. In our tests, the formation energies of CoSb, Co₂P, Zr₂Co, HfCo₂, FeGe, FeSi and Cr₃Si lay about 0.1 to 0.2 eV per atom above measured ones, but those of Pt's alloys with Cr or Fe (CrPt₃, FePt, FePt₃ and Fe₃Pt) lay about as far below.", "A non-collinear magnetic order, of which none was calculated, may be lower.", "r²SCAN can give a metal moments that are too large, or that the real one lacks, and can choose the wrong order."], "values": {"formation_energy_eV_per_atom": -0.14, "energy_above_hull_meV_per_atom": 11, "cohesive_energy_eV_per_atom": 5.36, "band_gap_eV": 0.0, "states_at_fermi_level_per_eV_per_atom": 0.79, "unenhanced_sommerfeld_coefficient_mJ_per_K2_per_mol_of_atoms": 1.87, "density_g_per_cm3": 9.34, "volume_Å3_per_atom": 13.4, "magnetic_order": "ferrimagnetic", "kind_of_order_is_decided_in_this_method": true, "net_moment_μB_per_formula_unit": 7.74, "formation_energy_with_spin_orbit_eV_per_atom": -0.142, "band_gap_with_spin_orbit_eV": 0.0, "states_at_fermi_level_with_spin_orbit_per_eV_per_atom": 0.82, "dimensions_of_bonding": 3, "is_polar": false, "nearest_neighbours_Å": {"Fe–Fe": 2.39, "Ti–Fe": 2.79, "Ta–Fe": 2.82}, "neighbours": {"Ti": "12 Fe (3 at 2.79, 3 at 2.84 and 6 at 2.86 Å), 3 Ti at 2.94 Å and 1 Ta at 3.02 Å", "Ta": "12 Fe (3 at 2.82, 3 at 2.84 and 6 at 2.85 Å), 3 Ta at 2.96 Å and 1 Ti at 3.02 Å", "Fe1": "6 Fe at 2.43 Å and 6 Ti at 2.84 Å [icosahedron]", "Fe2": "6 Fe at 2.43 Å and 6 Ta at 2.84 Å [icosahedron]", "Fe3": "6 Fe (2 at 2.39, 2 at 2.43 and 2 at 2.45 Å), 3 Ti (1 at 2.79 and 2 at 2.86 Å) and 3 Ta (1 at 2.82 and 2 at 2.85 Å) [icosahedron]"}, "lowest_mixture_of_other_formulas": [{"formula": "TaFe2", "space_group": "P6_3/mmc", "share_of_atoms": 0.5, "formation_energy_eV_per_atom": -0.083, "structure_is_from": "the Materials Project"}, {"formula": "TiFe2", "space_group": "Fd-3m", "share_of_atoms": 0.5, "formation_energy_eV_per_atom": -0.218, "structure_is_by_analogy": true}], "energy_above_that_mixture_meV_per_atom": 11}, "structure": {"cell": {"a": 4.847, "c": 7.901}, "sites": [["Ti", "2d", "1/3", "2/3", 0.0578], ["Ta", "2d", "1/3", "2/3", 0.4397], ["Fe", "1a", 0, 0, 0], ["Fe", "1b", 0, 0, 0.5], ["Fe", "6i", 0.1687, 0.8313, 0.7506]], "relaxed_in": "r²SCAN", "before_relaxation": {"source": "a calculated one from the Materials Project", "space_group": "P-3m1", "cell": {"a": 4.722, "c": 7.812}, "sites": [["Ti", "2d", "1/3", "2/3", 0.0623], ["Ta", "2d", "1/3", "2/3", 0.4298], ["Fe", "1a", 0, 0, 0], ["Fe", "1b", 0, 0, 0.5], ["Fe", "6i", 0.1703, 0.8297, 0.7517]]}}, "notes_on_the_results": {"notes": ["The TiFe₂ in the mixture lies 7 meV per atom below a measured form, which is in space group P6_3/mmc (COD 1539904).", "Another structure of this formula, one from Alexandria in space group F-43m, lies 4 meV per atom below the crystal, which counts as a tie, and has nearly the same volume."]}, "run_times": {"relaxation_and_ground_state": ["The learned potential PET-OMat, first guess at the structure, which DFT may not use (12 atoms): 7 s on 4 vCPUs (AMD EPYC).", "r²SCAN single point, 15 runs (12 atoms, spin-polarised): from 18 s (75 k-points) to 4.9 min (320 k-points, light settings) on 4 vCPUs, summing to 27 min.", "r²SCAN single point, 37 runs (12 atoms, 320 k-points, spin-polarised, light settings): 31 s to 9.0 min each on 16 vCPUs, summing to 2.3 h.", "r²SCAN single point, 11 runs (12 atoms, 320 k-points, spin-polarised, light settings): 16 s to 4.1 min each on one H100 GPU, summing to 25 min.", "r²SCAN single point (12 atoms, 320 k-points, spin-polarised, light settings): 3.2 min on 32 vCPUs (AMD EPYC).", "r²SCAN relaxation (12 atoms, 288 k-points, spin-polarised, 6 steps): 25 s on 16 vCPUs (Intel Xeon).", "r²SCAN single point, 11 runs (12 atoms, 320 k-points, light settings): from 8 s to 4.2 min (spin-polarised) on 4 vCPUs, summing to 10 min.", "r²SCAN single point, 11 runs (spin-polarised): from 8 s (12 atoms, 384 k-points, light settings) to 44 s (12 atoms, 320 k-points, light settings) on 16 vCPUs, summing to 3.9 min.", "r²SCAN single point, with its SCF unconverged, 9 runs (12 atoms, 320 k-points, spin-polarised, light settings): 4.2 to 23 min each on 4 vCPUs, summing to 1.8 h.", "r²SCAN single point, with its SCF unconverged, 2 runs (12 atoms, 320 k-points, spin-polarised, light settings): 4.4 to 9.6 min each on 16 vCPUs.", "r²SCAN relaxation, with its SCF unconverged (12 atoms, 288 k-points, spin-polarised): 1.8 min on 4 vCPUs (AMD EPYC 9R45).", "r²SCAN relaxation (12 atoms, 288 k-points, spin-polarised, 2 steps): 81 s on one H100 GPU.", "r²SCAN single point with band energies (12 atoms, 700 k-points, bands at 190 k-points, spin-polarised): 4 s on one H100 GPU.", "r²SCAN single point with density of states (12 atoms, 144 k-points, 1,152-point k-mesh for the density of states, spin-polarised): 30 s on 4 vCPUs (Intel Xeon 6975P-C).", "r²SCAN+SOC single point with density of states (12 atoms, 144 k-points, 1,152-point k-mesh for the density of states): 15 s on one H100 GPU.", "Together these used 53 vCPU-hours and 27 min of an H100."]}}